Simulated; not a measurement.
{"formula": "Ba2Zn2As2O", "space_group": "P6_3/mmc", "property": "band gap under pressure", "method": {"name": "r²SCAN, from cells of slightly less and more volume with the shape and atoms relaxed, at 0 K", "program": "dft", "known_error": "In our tests of r²SCAN on nine mostly stiff crystals without moments, the gap's dE/d ln V was on average 1.0 eV from the measured one and its dE/dP 7 meV per GPa, though a soft crystal's error per GPa can be many times that."}, "notes": ["The remaining notes are on the crystal's structure and ground state.", "The gap of an oxide of Zn, Cd, In or tetravalent Sn in r²SCAN is often half the real one."], "values": {"gap_slope_with_pressure_meV_per_GPa": 60.7, "gap_slope_with_log_volume_eV": -3.56, "least_direct_gap_slope_with_log_volume_eV": -3.56, "hydrostatic_bulk_modulus_GPa": 58.7}, "structure": {"cell": {"a": 4.395, "c": 19.473}, "sites": [["Ba", "2a", 0, 0, 0], ["Ba", "2b", 0, 0, 0.25], ["Zn", "4f", "1/3", "2/3", 0.1437], ["As", "4f", "1/3", "2/3", 0.6113], ["O", "2c", "1/3", "2/3", 0.25]], "relaxed_in": "r²SCAN", "starting_structure": "a calculated one from the Open Quantum Materials Database"}, "ground_state": {"method": "r²SCAN", "program": "dft", "energy_above_hull_meV_per_atom": 0, "band_gap_eV": 0.86, "magnetic_order": "none"}, "notes_on_the_results": {"notes": ["With 2% less and more volume (steps of 0.02 in ln V), and the shape and atoms relaxed, the pressure changes by +1.22 and −1.12 GPa, which is a bulk modulus of 58.7 GPa. Each 1% of volume changes a by 0.29% and c by 0.42%.", "The r²SCAN gap changes by +71 meV when squeezed and by −72 meV when stretched, so dE/d ln V is −3.56 eV and dE/dP is 60.7 meV per GPa.", "The gap stays direct, so the least direct gap has nearly the same slope."]}, "run_times": {"this_property": ["r²SCAN relaxation in a fixed cell, 5 runs (14 atoms, 162 k-points): from 10 s (2 steps) to 15 s (4 steps) on 16 vCPUs (AMD EPYC), summing to 61 s.", "r²SCAN single point with band energies, 3 runs (14 atoms, 98 k-points, bands at 26 k-points): 19 to 22 s each on 4 vCPUs (AMD EPYC), summing to 60 s.", "Together these used 20 vCPU-minutes."]}}